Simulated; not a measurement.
{"compound": "La(C5Me5)2(C5HMe4)", "formula": "C29H43La", "g_per_mol": 530.6, "ligands_with_charges_guessed_from_their_bond_lengths": {"C5Me5": "Cc1c(C)c(C)[c-](C)c1C, bound by 5 C in the start", "C5HMe4": "Cc1c(C)c(C)[cH-]c1C, bound by 2 C in the start"}, "crystal": "This packing is hypothetical. The start is the measured structure of Dy(C5Me5)2(C5HMe4) (at 88 K, Megan E. Fieser et al., 2013, doi:10.1021/ja400664s; COD 4119473), with its Dy replaced by La. A real crystal of the compound, if there is one, may pack or join in another way, which would probably make it less volatile. As it's used here, it's in P-1 and is made of molecules, with 4 C29H43La in a primitive cell.", "method": "Plane-wave PAW DFT in VASP 6.6.1, at 520 eV, without spin–orbit coupling. rev-vdW-DF2 relaxed the crystal, with its cell and in its starting symmetry unless a mode at Γ proved clearly unstable, and the free molecule. r²SCAN-D4, r²SCAN+rVV10 and, in all but the dearest crystals, PBE0-D4 are single points on those structures. The compound is taken to stay this crystal and to evaporate whole: melting, other crystal forms, the loss of a ligand and decomposition weren't calculated, so a value doesn't show that it can be sublimed. Each molecule is in a cube that keeps it over 9 Å from its images, with a dipole correction. The crystal's k-mesh is 2×1×1 for its energies, in a primitive cell of 9.8×14.3×18.1 Å, and repeats over at least 10.5 Å for its relaxation. PBE0's exact exchange is cut off at 7 Å in both phases. No larger or smaller molecule was tried in the vapour. Its vibrations weren't calculated, so it has no vapour pressure, and the crystal's stability is untested.", "known_errors": ["In a check against measurements, rev-vdW-DF2 met our marks for enthalpies and temperatures, but missed our mark for changes between like compounds. They're mostly halides, carbonyls, cyclopentadienyls and β-diketonates, with no amide or alkoxide. Some vibrations, single points and gases' shapes were redone after its first scores.", "On 69 measured crystals the enthalpy's mean error was 13% in rev-vdW-DF2, 13% in r²SCAN-D4, 19% in r²SCAN+rVV10 and 11% in PBE0-D4, with biases of +8%, +3%, +17% and +3%. Part of that is the measurements', as two of one compound differ by 13% on average, in the 39 that have several. In rev-vdW-DF2 the change between 92 like pairs was off by 14 kJ/mol (81% of its mean size), with the right sign in 40 of the 53 changes of 10 kJ/mol or more.", "On 29, the kelvins at which a measured pressure is reached were off by 8%, 12%, 8% and 12%, in that order of methods, and the pressures by a mean 1.0, 1.6, 1.0 and 1.7 powers of ten. For the 16 metal-organics, hypothetical packings included, log10 of the calculated pressure over the measured one averaged +1.2, +1.9, +0.1 and +2.4, and 9 M(acac)3's entropies of sublimation were 12 to 20% too high, which r²SCAN+rVV10's high enthalpies offset.", "Hypothetical packings were off by 24% in 25 enthalpies and 15% in 6 temperatures, in rev-vdW-DF2. The worst temperature, ZrBr4's, was off by -44%.", "A second DFT program, our DFT code, repeated 44 early crystals' static energies on the same structures. It differed by a mean 1.5% in r²SCAN+rVV10, but was always lower in rev-vdW-DF2: by 4 to 7% for compounds with carbon, and by up to 18% for halides.", "In small crystals, 680 eV (six tested) or finer grids (five) moved the static energies by 0.6% at most. Another 3 Å on the least vacuum and the mesh's least repeat (eleven) moved them by up to 0.3%, or 2% in SbI3. A larger cell for the vibrations moved six crystals' entropies by up to 1.6%, and their lowest optical modes by up to 7%, but in 39 whose first cell had forces of over 0.04 eV/Å it moved the entropy by up to 6%, and in 17 of those a low mode by 10 to 58%. ", "For a random 30 early molecules of over 35 atoms, a longer search of the gas's shapes, from another seed, gained at most 0.6 kJ/mol (0.3% of the static energy). "], "spin": {"net_unpaired_electrons": "0", "about": "No other spin of the crystal's own molecule was calculated."}, "sublimation": [{"change": "La(C5Me5)2(C5HMe4), crystal → La(C5Me5)2(C5HMe4), gas", "static_energy_kJ_per_mol": {"rev-vdW-DF2": 147.9, "r²SCAN-D4": 129.1, "r²SCAN+rVV10": 155.6, "PBE0-D4": 115.2, "range": "40.4 kJ/mol, 29% of their mean size"}, "enthalpy_at_298_K_kJ_per_mol_guessed_as_2RT_less": {"rev-vdW-DF2": 142.9, "r²SCAN-D4": 124.2, "r²SCAN+rVV10": 150.6, "PBE0-D4": 110.2, "range": "40.4 kJ/mol, 31% of their mean size"}}], "parts_of_the_first_static_energy_kJ_per_mol": {"parting_the_rigid_molecules_in_rev-vdW-DF2": 164.6, "their_relaxing_in_the_gas_in_rev-vdW-DF2": -16.7, "the_D4_term_of_r²SCAN-D4": 95.4, "the_D4_term_of_PBE0-D4": 151.1}, "in_rev-vdW-DF2": {"mean_bonds_Å": {"relaxed_crystal": {"La–C": 2.86}, "gas": {"La–C": 2.873}}, "crystal": {"density_g_per_cm3": 1.404, "short_contacts_between_molecules_Å": {"C···H": 2.56, "H···H": 2.11, "C···C": 3.35}, "space_group": "P-1", "hall_symbol": "-P 1", "cell_Å_and_degrees": [9.797, 14.321, 18.134, 85.597, 83.521, 84.259], "fractional_sites": "La 0.7680 0.2414 0.8780; La 0.6896 0.7377 0.6365; C 0.5297 0.1290 0.8377; C 0.6579 0.0722 0.8371; C 0.5460 0.2058 0.7841; C 0.3954 0.0949 0.8715; C 0.6785 0.9805 0.8821; C 0.4340 0.2774 0.7604; C 0.0775 0.1273 0.7272; C 0.0420 0.0359 0.8950; C 0.0534 0.3492 0.7346; C 0.0647 0.1909 0.9998; C 0.0764 0.3919 0.8975; C 0.4073 0.2474 0.9889; C 0.4717 0.4394 0.8899; C 0.6640 0.1806 0.0754; C 0.7380 0.5040 0.9368; C 0.8480 0.3592 0.0629; C 0.7498 0.1104 0.7789; C 0.0408 0.1794 0.7965; C 0.0352 0.1385 0.8706; C 0.0387 0.2784 0.7998; C 0.0404 0.2115 0.9196; C 0.0433 0.2983 0.8756; C 0.5385 0.2941 0.9806; C 0.5644 0.3799 0.9389; C 0.6497 0.2689 0.0253; C 0.6891 0.4091 0.9595; C 0.7401 0.3423 0.0143; C 0.6828 0.1941 0.7472; C 0.7388 0.2599 0.6854; C 0.5202 0.5645 0.6517; C 0.6635 0.5330 0.6442; C 0.4908 0.6149 0.7167; C 0.4172 0.5310 0.6071; C 0.7317 0.4730 0.5838; C 0.3501 0.6453 0.7526; C 0.9865 0.7733 0.4885; C 0.9547 0.9396 0.6053; C 0.0247 0.5844 0.5810; C 0.9281 0.8443 0.7657; C 0.0008 0.6286 0.7559; C 0.5735 0.7907 0.4429; C 0.7128 0.9620 0.4910; C 0.3209 0.7575 0.5596; C 0.5910 0.9974 0.6626; C 0.3427 0.8785 0.7012; C 0.7210 0.5611 0.7064; C 0.9620 0.7640 0.5720; C 0.9381 0.8370 0.6224; C 0.9781 0.6761 0.6147; C 0.9338 0.7935 0.6960; C 0.9637 0.6946 0.6913; C 0.5494 0.8299 0.5183; C 0.6189 0.9034 0.5421; C 0.4397 0.8093 0.5739; C 0.5588 0.9230 0.6151; C 0.4471 0.8651 0.6346; C 0.6159 0.6151 0.7502; C 0.6310 0.6783 0.8105; H 0.4009 0.0606 0.9279; H 0.3667 0.0409 0.8368; H 0.3094 0.1505 0.8741; H 0.6309 0.9237 0.8588; H 0.6302 0.9851 0.9399; H 0.7882 0.9566 0.8842; H 0.4710 0.3476 0.7460; H 0.3462 0.2850 0.8038; H 0.3924 0.2566 0.7104; H 0.0174 0.1539 0.6808; H 0.0649 0.0517 0.7371; H 0.1875 0.1329 0.7068; H 0.1413 0.0114 0.9171; H 0.0321 0.9919 0.8490; H 0.9604 0.0194 0.9400; H 0.9700 0.4073 0.7370; H 0.0524 0.3166 0.6816; H 0.1516 0.3823 0.7316; H 0.1518 0.1363 0.0045; H 0.9755 0.1642 0.0350; H 0.0910 0.2533 0.0249; H 0.1582 0.4196 0.8571; H 0.1161 0.3858 0.9523; H 0.9891 0.4467 0.8992; H 0.4247 0.1706 0.9985; H 0.3495 0.2623 0.9402; H 0.3385 0.2727 0.0375; H 0.4329 0.5061 0.9156; H 0.3816 0.4035 0.8808; H 0.5250 0.4598 0.8348; H 0.5701 0.1717 0.1143; H 0.7510 0.1797 0.1091; H 0.6812 0.1157 0.0445; H 0.6539 0.5598 0.9493; H 0.7708 0.5131 0.8765; H 0.8250 0.5173 0.9667; H 0.8073 0.4151 0.1004; H 0.9426 0.3828 0.0316; H 0.8777 0.2964 0.0983; H 0.8533 0.0799 0.7616; H 0.7403 0.3326 0.7024; H 0.8443 0.2358 0.6632; H 0.6745 0.2666 0.6386; H 0.4425 0.5446 0.5466; H 0.3127 0.5641 0.6220; H 0.4131 0.4539 0.6171; H 0.6694 0.4149 0.5763; H 0.8345 0.4415 0.5959; H 0.7447 0.5127 0.5290; H 0.3513 0.7002 0.7918; H 0.3057 0.5848 0.7851; H 0.2777 0.6716 0.7121; H 0.0758 0.7252 0.4683; H 0.0089 0.8451 0.4679; H 0.8982 0.7562 0.4602; H 0.8746 0.9860 0.6357; H 0.0552 0.9557 0.6213; H 0.9541 0.9599 0.5457; H 0.1328 0.5839 0.5558; H 0.0194 0.5240 0.6223; H 0.9637 0.5709 0.5360; H 0.8800 0.8048 0.8148; H 0.8696 0.9139 0.7608; H 0.0331 0.8562 0.7783; H 0.0523 0.5612 0.7375; H 0.0734 0.6595 0.7870; H 0.9130 0.6120 0.7969; H 0.4949 0.8209 0.4064; H 0.5697 0.7135 0.4458; H 0.6747 0.8061 0.4139; H 0.6554 0.9968 0.4458; H 0.8043 0.9214 0.4647; H 0.7487 0.0182 0.5198; H 0.2513 0.8044 0.5260; H 0.2572 0.7348 0.6105; H 0.3539 0.6953 0.5277; H 0.4963 0.0398 0.6841; H 0.6597 0.0464 0.6318; H 0.6415 0.9692 0.7123; H 0.2953 0.9521 0.7003; H 0.3872 0.8651 0.7548; H 0.2588 0.8328 0.7020; H 0.8281 0.5463 0.7167; H 0.6300 0.7546 0.7899; H 0.5453 0.6761 0.8555; H 0.7280 0.6620 0.8358"}, "gas": {"La(C5Me5)2(C5HMe4)": {"search": "The learned potential OrbMol-v2 relaxed 40 shaken starts, with any groups turned, and no other isomer tried. DFT relaxed the shape that it has in the crystal's start, and the potential's lowest. They ended within 0.3 kJ/mol. One ring was then turned halfway to its next atom and it was relaxed again, which gained under 0.3 kJ/mol, if anything.", "ligand_atoms_at_bonding_distance": "La has 15 C", "dipole_D": 0.36, "structure_Å": "La -0.027 0.009 0.056; C -1.978 -1.908 1.185; C -2.358 -0.580 1.549; C -0.760 -2.216 1.854; C -2.898 -2.849 0.467; C -3.637 0.085 1.126; C -0.101 -3.557 1.995; C 0.764 2.495 3.080; C -1.956 3.165 1.485; C 3.054 2.169 0.998; C -1.306 3.253 -1.552; C 1.894 3.059 -1.815; C -0.355 -3.700 -1.509; C 2.556 -2.752 -0.582; C -1.694 -1.299 -3.135; C 3.231 -0.170 -2.141; C 0.551 0.712 -3.809; C -1.395 -0.096 2.469; C 0.544 2.411 1.599; C -0.653 2.713 0.895; C 1.601 2.313 0.646; C -0.334 2.812 -0.494; C 1.070 2.618 -0.642; C 0.211 -2.321 -1.659; C 1.541 -1.937 -1.332; C -0.348 -1.292 -2.470; C 1.839 -0.720 -2.022; C 0.673 -0.325 -2.732; C -0.385 -1.078 2.632; C 0.809 -1.019 3.541; H -3.169 -2.505 -0.546; H -3.848 -2.950 1.024; H -2.471 -3.855 0.371; H -4.496 -0.597 1.250; H -3.645 0.392 0.060; H -3.836 0.983 1.724; H 0.943 -3.574 1.644; H -0.648 -4.342 1.454; H -0.078 -3.858 3.058; H 1.543 1.802 3.429; H -0.147 2.296 3.664; H 1.100 3.513 3.356; H -1.969 4.267 1.582; H -2.137 2.758 2.491; H -2.817 2.895 0.855; H 3.677 2.010 0.107; H 3.245 1.330 1.691; H 3.438 3.076 1.502; H -1.667 4.280 -1.363; H -2.209 2.615 -1.599; H -0.852 3.249 -2.552; H 2.267 4.085 -1.634; H 1.314 3.093 -2.746; H 2.775 2.430 -1.990; H -1.445 -3.719 -1.626; H -0.109 -4.170 -0.548; H 0.061 -4.353 -2.300; H 3.430 -2.985 -1.218; H 2.136 -3.709 -0.244; H 2.960 -2.237 0.311; H -1.627 -1.627 -4.189; H -2.155 -0.295 -3.155; H -2.400 -1.977 -2.633; H 3.929 -0.967 -2.455; H 3.630 0.235 -1.195; H 3.291 0.626 -2.895; H 0.322 0.227 -4.776; H 1.482 1.277 -3.943; H -0.257 1.440 -3.629; H -1.429 0.865 2.974; H 1.772 -0.894 3.004; H 0.727 -0.188 4.255; H 0.910 -1.952 4.123"}}}, "run_times": ["r²SCAN single point on a molecule, to choose its spin, in VASP (73 atoms): 172 s on 32 vCPUs (AMD EPYC).", "rev-vdW-DF2 relaxation of a crystal and its cell in VASP, 2 runs (292 atoms): 9,867 to 10,899 s each on 32 vCPUs (AMD EPYC, Intel Xeon).", "single points on a crystal, up to r²SCAN+rVV10, in VASP (292 atoms): 1,353 s on 32 vCPUs (AMD EPYC).", "single points on a crystal, up to PBE0, in VASP (292 atoms): 3,232 s on 32 vCPUs (AMD EPYC).", "rev-vdW-DF2 single point on a molecule in its crystal's shape, in VASP, 2 runs (73 atoms): 103 to 236 s each on 32 vCPUs (AMD EPYC, Intel Xeon).", "a search of a molecule's shapes, with the learned potential OrbMol-v2 (73 atoms): 722 s on 8 vCPUs (AMD EPYC).", "rev-vdW-DF2 relaxation of a molecule in VASP, 3 runs (73 atoms): 1,963 to 4,268 s each on 32 vCPUs (AMD EPYC).", "single points on a molecule, up to r²SCAN+rVV10, in VASP (73 atoms): 526 s on 32 vCPUs (AMD EPYC).", "single points on a molecule, up to PBE0, in VASP (73 atoms): 323 s on 32 vCPUs (AMD EPYC)."]}